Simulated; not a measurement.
{"formula": "C16H12Cl2CuN2O6", "space_group": "P-1", "property": "electric field gradients and quadrupole couplings", "method": {"name": "r²SCAN+rVV10", "program": "dft", "known_error": "In our tests on 74 crystals, none a known magnet or with a U, 83 quadrupole couplings lay typically 10% from the measured ones, but small ones can be far off, and in four salts with nearly degenerate d orbitals Fe's Mössbauer splittings were mostly 1.6 to 3 times too large."}, "notes": ["The gradients are for atoms at rest. Vzz is the tensor's principal value of largest size. A coupling is the size of eQVzz/h, for the isotope's tabulated quadrupole moment Q (Stone, IAEA, INDC(NDS)-0833, 2021). A site's number counts its element's sites in the structure's order.", "The gradients are those of the magnetic state, whose order, uneven filling of the orbitals or slight distortion can give a site a gradient or an asymmetry that the structure's symmetry forbids. Where it makes a site's atoms differ, the largest is given. An NQR line leaves out the hyperfine field of that order, which would split it.", "Our tests had no ²H, and no ¹⁴N in a molecule. Where water or a CH₃, NH₃ or NH₄ group turns, a measured coupling is an average, and can be far smaller.", "The remaining notes are on the crystal's structure and ground state.", "Without a U, the gap in r²SCAN+rVV10 of a compound with moments on an open d shell can be several times too narrow.", "r²SCAN+rVV10 can choose the wrong magnetic order, or give one to a crystal that really has none."], "caution": "Some of these results are doubtful; see the notes after them.", "structure": {"cell": {"a": 7.073, "b": 9.975, "c": 12.836, "alpha": 67.97, "beta": 71.95, "gamma": 77.86}, "sites": [["N", "2i", 0.2239, 0.3163, 0.2441], ["N", "2i", 0.2306, 0.1029, 0.4379], ["H", "2i", 0.0521, 0.5803, 0.394], ["H", "2i", 0.0942, 0.3031, 0.7666], ["H", "2i", 0.1351, 0.0902, 0.9372], ["H", "2i", 0.1957, 0.5355, 0.161], ["H", "2i", 0.23, 0.5139, 0.9668], ["H", "2i", 0.2848, 0.5482, 0.3798], ["H", "2i", 0.2822, 0.2696, 0.9493], ["H", "2i", 0.2865, 0.811, 0.7323], ["H", "2i", 0.2891, 0.8935, 0.545], ["H", "2i", 0.303, 0.8273, 0.4141], ["H", "2i", 0.3269, -0.0078, 0.0517], ["H", "2i", 0.347, 0.7877, 0.2312], ["Cu", "2i", 0.1844, 0.3122, 0.4042], ["C", "2i", 0.1358, 0.1957, 0.7588], ["C", "2i", 0.161, 0.1816, 0.6496], ["C", "2i", 0.1608, 0.0768, 0.8539], ["C", "2i", 0.2177, 0.4305, 0.1497], ["C", "2i", 0.2194, 0.0391, 0.6409], ["C", "2i", 0.2142, 0.9381, 0.8441], ["C", "2i", 0.2367, 0.4173, 0.0417], ["C", "2i", 0.2444, 0.9185, 0.7399], ["C", "2i", 0.2481, 0.0077, 0.5376], ["C", "2i", 0.2514, 0.1804, 0.2373], ["C", "2i", 0.2598, 0.0615, 0.3406], ["C", "2i", 0.2645, 0.2814, 0.0327], ["C", "2i", 0.2739, 0.1571, 0.1316], ["C", "2i", 0.2948, 0.9212, 0.3372], ["C", "2i", 0.3083, 0.0126, 0.1316], ["C", "2i", 0.3193, 0.8984, 0.2321], ["O", "2i", 0.1257, 0.2966, 0.5637], ["O", "2i", 0.1756, 0.5276, 0.3585], ["O", "2i", 0.1898, 0.6054, 0.5757], ["O", "2i", 0.2261, 0.533, 0.7674], ["O", "2i", 0.4554, 0.4295, 0.6321], ["O", "2i", 0.4584, 0.6764, 0.6089], ["Cl", "2i", 0.2394, 0.7883, 0.9664], ["Cl", "2i", 0.3317, 0.5601, 0.6467]], "relaxed_in": "r²SCAN+rVV10", "starting_structure": "a measured one from the Crystallography Open Database"}, "values": {"sites": {"N1": {"Vzz_1e21_V_per_m2": -5.31, "asymmetry": 0.08, "isotope": "14N", "quadrupole_coupling_size_MHz": 2.62, "highest_NQR_line_MHz": 2.02}, "N2": {"Vzz_1e21_V_per_m2": -4.58, "asymmetry": 0.61, "isotope": "14N", "quadrupole_coupling_size_MHz": 2.26, "highest_NQR_line_MHz": 2.04}, "H1": {"Vzz_1e21_V_per_m2": 2.93, "asymmetry": 0.1, "isotope": "2H", "quadrupole_coupling_size_MHz": 0.202, "highest_NQR_line_MHz": 0.157}, "H2": {"Vzz_1e21_V_per_m2": 2.88, "asymmetry": 0.08, "isotope": "2H", "quadrupole_coupling_size_MHz": 0.199, "highest_NQR_line_MHz": 0.153}, "H3": {"Vzz_1e21_V_per_m2": 2.9, "asymmetry": 0.05, "isotope": "2H", "quadrupole_coupling_size_MHz": 0.201, "highest_NQR_line_MHz": 0.153}, "H4": {"Vzz_1e21_V_per_m2": 2.81, "asymmetry": 0.06, "isotope": "2H", "quadrupole_coupling_size_MHz": 0.194, "highest_NQR_line_MHz": 0.149}, "H5": {"Vzz_1e21_V_per_m2": 2.85, "asymmetry": 0.05, "isotope": "2H", "quadrupole_coupling_size_MHz": 0.197, "highest_NQR_line_MHz": 0.15}, "H6": {"Vzz_1e21_V_per_m2": 3.6, "asymmetry": 0.12, "isotope": "2H", "quadrupole_coupling_size_MHz": 0.249, "highest_NQR_line_MHz": 0.194}, "H7": {"Vzz_1e21_V_per_m2": 2.82, "asymmetry": 0.04, "isotope": "2H", "quadrupole_coupling_size_MHz": 0.195, "highest_NQR_line_MHz": 0.148}, "H8": {"Vzz_1e21_V_per_m2": 2.77, "asymmetry": 0.08, "isotope": "2H", "quadrupole_coupling_size_MHz": 0.192, "highest_NQR_line_MHz": 0.147}, "H9": {"Vzz_1e21_V_per_m2": 2.59, "asymmetry": 0.09, "isotope": "2H", "quadrupole_coupling_size_MHz": 0.179, "highest_NQR_line_MHz": 0.138}, "H10": {"Vzz_1e21_V_per_m2": 2.79, "asymmetry": 0.09, "isotope": "2H", "quadrupole_coupling_size_MHz": 0.193, "highest_NQR_line_MHz": 0.149}, "H11": {"Vzz_1e21_V_per_m2": 2.88, "asymmetry": 0.07, "isotope": "2H", "quadrupole_coupling_size_MHz": 0.199, "highest_NQR_line_MHz": 0.153}, "H12": {"Vzz_1e21_V_per_m2": 2.85, "asymmetry": 0.06, "isotope": "2H", "quadrupole_coupling_size_MHz": 0.197, "highest_NQR_line_MHz": 0.151}, "Cu": {"Vzz_1e21_V_per_m2": -7.71, "asymmetry": 0.14, "Vzz_axis": "at 88° to its shortest bond (to O)", "isotope": "63Cu", "quadrupole_coupling_size_MHz": 41.0, "highest_NQR_line_MHz": 20.6}, "C1": {"Vzz_1e21_V_per_m2": 2.09, "asymmetry": 0.24}, "C2": {"Vzz_1e21_V_per_m2": -3.02, "asymmetry": 0.8}, "C3": {"Vzz_1e21_V_per_m2": 2.97, "asymmetry": 0.26}, "C4": {"Vzz_1e21_V_per_m2": 3.38, "asymmetry": 0.71}, "C5": {"Vzz_1e21_V_per_m2": 1.35, "asymmetry": 0.41}, "C6": {"Vzz_1e21_V_per_m2": 3.54, "asymmetry": 0.8}, "C7": {"Vzz_1e21_V_per_m2": 2.97, "asymmetry": 0.25}, "C8": {"Vzz_1e21_V_per_m2": 2.88, "asymmetry": 0.17}, "C9": {"Vzz_1e21_V_per_m2": 3.86, "asymmetry": 0.45}, "C10": {"Vzz_1e21_V_per_m2": -2.32, "asymmetry": 0.68}, "C11": {"Vzz_1e21_V_per_m2": -2.5, "asymmetry": 0.14}, "C12": {"Vzz_1e21_V_per_m2": 3.84, "asymmetry": 0.2}, "C13": {"Vzz_1e21_V_per_m2": 2.72, "asymmetry": 0.2}, "C14": {"Vzz_1e21_V_per_m2": 2.83, "asymmetry": 0.18}, "C15": {"Vzz_1e21_V_per_m2": 2.7, "asymmetry": 0.3}, "C16": {"Vzz_1e21_V_per_m2": 3.24, "asymmetry": 0.16}, "O1": {"Vzz_1e21_V_per_m2": 12.2, "asymmetry": 0.47, "isotope": "17O", "quadrupole_coupling_size_MHz": 7.54, "highest_NQR_line_MHz": 2.18}, "O2": {"Vzz_1e21_V_per_m2": -12.6, "asymmetry": 0.67, "isotope": "17O", "quadrupole_coupling_size_MHz": 7.8, "highest_NQR_line_MHz": 2.18}, "O3": {"Vzz_1e21_V_per_m2": 19.8, "asymmetry": 0.02, "isotope": "17O", "quadrupole_coupling_size_MHz": 12.3, "highest_NQR_line_MHz": 3.69}, "O4": {"Vzz_1e21_V_per_m2": 19.4, "asymmetry": 0.03, "isotope": "17O", "quadrupole_coupling_size_MHz": 12.0, "highest_NQR_line_MHz": 3.61}, "O5": {"Vzz_1e21_V_per_m2": 19.6, "asymmetry": 0.09, "isotope": "17O", "quadrupole_coupling_size_MHz": 12.2, "highest_NQR_line_MHz": 3.64}, "O6": {"Vzz_1e21_V_per_m2": 19.9, "asymmetry": 0.06, "isotope": "17O", "quadrupole_coupling_size_MHz": 12.3, "highest_NQR_line_MHz": 3.69}, "Cl1": {"Vzz_1e21_V_per_m2": 34.7, "asymmetry": 0.08, "isotope": "35Cl", "quadrupole_coupling_size_MHz": 68.5, "highest_NQR_line_MHz": 34.3}, "Cl2": {"Vzz_1e21_V_per_m2": 0.65, "asymmetry": 0.8, "isotope": "35Cl", "quadrupole_coupling_size_MHz": 1.28, "highest_NQR_line_MHz": 0.705}}}, "ground_state": {"method": "r²SCAN+rVV10", "program": "dft", "energy_above_hull_meV_per_atom": 440, "magnetic_order": "antiferromagnetic"}, "notes_on_the_results": {"notes": ["By Löwdin's projections, Cu's d orbitals hold 9.30 electrons, and dxy + dx²−y² − (dxz + dyz)/2 − dz² is −0.56, with z along the axis of Vzz. These counts move charge from anions to cations, so they compare only between sites with like neighbours, and to about 0.03 electron. A positive imbalance makes Vzz more positive, but uneven p orbitals, which aren't counted, often outweigh it.", "Where the asymmetry is near 1, Vzz's sign and axis say little."]}, "run_times": {"this_property": ["r²SCAN+rVV10 single point with electric field gradients (78 atoms, 60 k-points, spin-polarised): 12 min on 16 vCPUs (Intel Xeon).", "r²SCAN+rVV10 single point (78 atoms, 60 k-points, spin-polarised): 9.8 min on 16 vCPUs (Intel Xeon).", "Together these used 5.8 vCPU-hours."]}}